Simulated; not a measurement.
{"conductor": "Ir (fcc)", "space_group": "Fm-3m (225)", "shape": "a free-standing (100) film", "atoms_in_the_bare_cut's_repeat": "Ir21", "nominal_thickness_nm_at_r²SCAN's_lattice": 4.04, "series": ["The (100) films of Ir (fcc)"], "about": "The ballistic conductance counts the channels that are open along the current, with the atoms at rest. It's the most that this perfect periodic structure could pass, with ideal contacts, and isn't a resistivity: a real line conducts far less once it's longer than a mean free path, and roughness can scatter its surface's states most.", "method": "Plane-wave PAW DFT in VASP, in r²SCAN, PBEsol, RPBE and PBEsol+SOC, at 450 eV, with the datasets Ir, about 15 Å of vacuum and no dipole correction. The structure is r²SCAN's, and in PBEsol and RPBE it's scaled evenly to that method's own bulk volume, without being relaxed again. PBEsol+SOC adds spin–orbit coupling to PBEsol's converged potential, without further self-consistency. The self-consistent run, which gives the work function, has a Gaussian smearing of 0.06 eV, and k-points that span 60 Å or more. In its fixed potential we took the bands and their slopes at 153 k-points in r²SCAN. Our own script then continued each level linearly across its cell of that mesh, found the chemical potential at 300 K, and averaged the number of open channels over the electrons' energies. The bulk's values are calculated likewise, along the same direction. The nominal thickness is that of a layer that holds the conductor's atoms at the bulk's mean volume for an atom. The excess energy is at 0 K, over as much of the bulk crystal as its atoms make. 1 fΩ m² is 10⁻¹⁵ Ω m², and one quantum is 77.5 µS.", "structure_found_by": "It's a flat cut through the crystal. It keeps r²SCAN's bulk lattice along its plane, in the shortest repeat. PBEsol relaxed all its atoms, both as cut and from a shaken start with no symmetry. The shaken one ended no lower, to within 7 meV, so r²SCAN then relaxed the other. Longer repeats and other packings weren't searched, so it needn't be the lowest form, and a real film might reconstruct or break up. r²SCAN's relaxation has 0.1 eV of smearing, and k-points that span 40 Å or more. With those it also tried a start with parallel moments and one with mixed signs. No moment of 0.1 μB stayed that lowers the cell by 3 meV, so the final runs start with no spin.", "tests": "Our sums gave free electrons' exact conductance within 1% in one, two and three dimensions, but they can miscount at a node or a small gap, usually upwards, unless the mesh there is very fine. Several metals' bulk conductances are within about 1% of those that a second code, our DFT code, gave by another method, and CoSi's and CuAl2's within 3%. A finer mesh moved most tested bulks' by at most about 1%. In seven films, of Cu, Ru, Mo, NiAl, MoP, CoSi and NbAs, a cutoff of 600 eV, 5 Å more vacuum, denser k-points or a finer mesh for the bands moved r²SCAN's conductance by at most 1.1%, its excess energy by 0.4% and its work function by 0.03 eV (0.7%). ", "lab_check": "The conductance hasn't been checked against measurements. The work functions missed our check, on 24 clean faces of ten elements, in films of 1.5 nm or more, against Derry, Kern and Worth's recommended values (as arXiv:1902.07811 quotes them). On average r²SCAN's were 0.28 eV (5.9%) off, PBEsol's 0.20 eV (4.2%) and RPBE's 0.41 eV (8.7%), mostly too low, where our mark was 5%. Their changes between faces were 38 to 43% off, against a mark of 35%, though about 89% had the right sign.", "doubts": ["Some of these results are doubtful; see the notes after them."], "results": {"r²SCAN": {"ballistic_conductance_along": {"[011]": {"in_quanta_of_2e2_over_h_per_nm_of_width": 88.5, "per_area_of_the_cross_section_per_fOhm_m2": 1.69, "the_bulk's_per_fOhm_m2": 2.01, "over_the_bulk's": 0.845, "quanta_with_the_chemical_potential_shifted_by_eV": {"-0.2": 84.7, "-0.1": 85.7, "+0.1": 89.5, "+0.2": 91.0}, "conductivity_over_the_bulk's_if_all_states_had_one_lifetime": 0.734}, "[001]": {"in_quanta_of_2e2_over_h_per_nm_of_width": 91.6, "per_area_of_the_cross_section_per_fOhm_m2": 1.76, "the_bulk's_per_fOhm_m2": 2.02, "over_the_bulk's": 0.868, "quanta_with_the_chemical_potential_shifted_by_eV": {"-0.2": 87.6, "-0.1": 88.5, "+0.1": 92.9, "+0.2": 94.5}, "conductivity_over_the_bulk's_if_all_states_had_one_lifetime": 0.734}}, "density_of_states_at_the_chemical_potential_per_eV_and_atom_of_the_conductor": 0.913, "the_bulk's_density_of_states": 0.876, "work_function_eV": 5.65, "excess_energy_eV_per_atom": 0.138, "excess_energy_per_nominal_surface_J_m2": 3.12}, "PBEsol": {"lengths_scaled_by": 0.9951, "ballistic_conductance_along": {"[011]": {"in_quanta_of_2e2_over_h_per_nm_of_width": 89.4, "per_area_of_the_cross_section_per_fOhm_m2": 1.72, "the_bulk's_per_fOhm_m2": 2.04, "over_the_bulk's": 0.842, "quanta_with_the_chemical_potential_shifted_by_eV": {"-0.2": 86.2, "-0.1": 87.3, "+0.1": 90.8, "+0.2": 91.5}, "conductivity_over_the_bulk's_if_all_states_had_one_lifetime": 0.731}, "[001]": {"in_quanta_of_2e2_over_h_per_nm_of_width": 92.4, "per_area_of_the_cross_section_per_fOhm_m2": 1.78, "the_bulk's_per_fOhm_m2": 2.06, "over_the_bulk's": 0.864, "quanta_with_the_chemical_potential_shifted_by_eV": {"-0.2": 88.5, "-0.1": 90.0, "+0.1": 93.5, "+0.2": 94.6}, "conductivity_over_the_bulk's_if_all_states_had_one_lifetime": 0.731}}, "density_of_states_at_the_chemical_potential_per_eV_and_atom_of_the_conductor": 0.927, "the_bulk's_density_of_states": 0.895, "work_function_eV": 5.68, "excess_energy_eV_per_atom": 0.144, "excess_energy_per_nominal_surface_J_m2": 3.3}, "RPBE": {"lengths_scaled_by": 1.0091, "ballistic_conductance_along": {"[011]": {"in_quanta_of_2e2_over_h_per_nm_of_width": 88.3, "per_area_of_the_cross_section_per_fOhm_m2": 1.68, "the_bulk's_per_fOhm_m2": 1.99, "over_the_bulk's": 0.841, "quanta_with_the_chemical_potential_shifted_by_eV": {"-0.2": 85.2, "-0.1": 85.6, "+0.1": 89.8, "+0.2": 91.1}, "conductivity_over_the_bulk's_if_all_states_had_one_lifetime": 0.729}, "[001]": {"in_quanta_of_2e2_over_h_per_nm_of_width": 91.4, "per_area_of_the_cross_section_per_fOhm_m2": 1.73, "the_bulk's_per_fOhm_m2": 2.01, "over_the_bulk's": 0.863, "quanta_with_the_chemical_potential_shifted_by_eV": {"-0.2": 87.7, "-0.1": 88.2, "+0.1": 93.1, "+0.2": 94.5}, "conductivity_over_the_bulk's_if_all_states_had_one_lifetime": 0.729}}, "density_of_states_at_the_chemical_potential_per_eV_and_atom_of_the_conductor": 1.0, "the_bulk's_density_of_states": 0.967, "work_function_eV": 5.4, "excess_energy_eV_per_atom": 0.118, "excess_energy_per_nominal_surface_J_m2": 2.62}, "PBEsol+SOC": {"lengths_scaled_by": 0.9951, "ballistic_conductance_along": {"[011]": {"in_quanta_of_2e2_over_h_per_nm_of_width": 78.9, "per_area_of_the_cross_section_per_fOhm_m2": 1.52, "the_bulk's_per_fOhm_m2": 1.94, "over_the_bulk's": 0.782, "quanta_with_the_chemical_potential_shifted_by_eV": {"-0.2": 77.1, "-0.1": 78.2, "+0.1": 80.1, "+0.2": 80.2}, "conductivity_over_the_bulk's_if_all_states_had_one_lifetime": 0.673}, "[001]": {"in_quanta_of_2e2_over_h_per_nm_of_width": 83.2, "per_area_of_the_cross_section_per_fOhm_m2": 1.6, "the_bulk's_per_fOhm_m2": 1.95, "over_the_bulk's": 0.822, "quanta_with_the_chemical_potential_shifted_by_eV": {"-0.2": 81.4, "-0.1": 82.8, "+0.1": 83.4, "+0.2": 83.3}, "conductivity_over_the_bulk's_if_all_states_had_one_lifetime": 0.673}}, "density_of_states_at_the_chemical_potential_per_eV_and_atom_of_the_conductor": 0.936, "the_bulk's_density_of_states": 0.91}}, "agreement_on_the_conductance_per_area": {"[011]": {"range_across_methods_as_percent_of_their_mean": 12, "it_is": "below the bulk's in every method"}, "[001]": {"range_across_methods_as_percent_of_their_mean": 10, "it_is": "below the bulk's in every method"}}, "inside_the_film": {"about": "In r²SCAN. The shares of the conductance along [011] weigh each state by its projections on the atoms' spheres, which favour d orbitals.", "layers": 21, "spacings_of_the_top_layers_in_the_bulk_and_here_A": [[1.926, 1.818], [1.926, 1.945], [1.926, 1.93]], "percent_of_the_conductance_by_layer_from_the_top": [["Ir", 5.9], ["Ir", 4.7], ["Ir", 4.3], ["Ir", 4.7], ["Ir", 4.4], ["Ir", 4.5], ["Ir", 4.9], ["Ir", 4.8], ["Ir", 4.7], ["Ir", 4.7], ["Ir", 4.9], ["Ir", 4.7], ["Ir", 4.7], ["Ir", 4.8], ["Ir", 4.9], ["Ir", 4.5], ["Ir", 4.4], ["Ir", 4.7], ["Ir", 4.3], ["Ir", 4.7], ["Ir", 5.9]], "surface_states": {"about": "States with over three quarters of their weight within 5 Å of the outermost atoms. We haven't tested which of them are topological.", "percent_of_the_conductance": 1, "percent_of_the_atoms_that_lie_there": 29}}, "structure_in_r²SCAN": {"repeat_A": [[2.724, 0.0, 0.0], [0.0, 2.724, 0.0]], "currents'_directions": {"[011]": [1.0, 0.0, 0.0], "[001]": [0.707, 0.707, 0.0]}, "atoms_A": [["Ir", 0.0, 0.0, 7.588], ["Ir", 1.362, 1.362, 9.405], ["Ir", 0.0, 0.0, 11.351], ["Ir", 1.362, 1.362, 13.28], ["Ir", 0.0, 0.0, 15.203], ["Ir", 1.362, 1.362, 17.126], ["Ir", 0.0, 0.0, 19.053], ["Ir", 1.362, 1.362, 20.977], ["Ir", 0.0, 0.0, 22.901], ["Ir", 1.362, 1.362, 24.825], ["Ir", 0.0, 0.0, 26.75], ["Ir", 1.362, 1.362, 28.675], ["Ir", 0.0, 0.0, 30.599], ["Ir", 1.362, 1.362, 32.523], ["Ir", 0.0, 0.0, 34.447], ["Ir", 1.362, 1.362, 36.374], ["Ir", 0.0, 0.0, 38.297], ["Ir", 1.362, 1.362, 40.22], ["Ir", 0.0, 0.0, 42.149], ["Ir", 1.362, 1.362, 44.095], ["Ir", 0.0, 0.0, 45.912]]}, "notes_on_the_results": {"doubts": ["A start with moments didn't settle or gave no result, so a lower magnetic state may be missed."]}, "run_times": ["r²SCAN relaxation of a bulk crystal, in VASP, 2 runs (1 atoms): 13 to 29 s each on 16 vCPUs (AMD EPYC).", "r²SCAN bands of a bulk crystal, in VASP (1 atoms): 200 s on 16 vCPUs (AMD EPYC).", "PBEsol relaxation of a bulk crystal, in VASP, 2 runs (1 atoms): 6 to 26 s each on 16 vCPUs (AMD EPYC).", "PBEsol bands of a bulk crystal, in VASP (1 atoms): 95 s on 16 vCPUs (AMD EPYC).", "RPBE relaxation of a bulk crystal, in VASP, 2 runs (1 atoms): 7 to 15 s each on 16 vCPUs (AMD EPYC).", "RPBE bands of a bulk crystal, in VASP (1 atoms): 379 s on 16 vCPUs (AMD EPYC).", "PBEsol bands with spin–orbit coupling of a bulk crystal, in VASP (1 atoms): 740 s on 16 vCPUs (AMD EPYC).", "PBEsol relaxation of a film, in VASP, 2 runs (21 atoms): 1,540 to 5,130 s each on 16 vCPUs (AMD EPYC).", "r²SCAN relaxation of a film, in VASP (21 atoms): 4,736 s on 16 vCPUs (Intel Xeon).", "r²SCAN single point of a film, in VASP, 3 runs (21 atoms): 6,486 to 11,550 s each on 16 vCPUs (AMD EPYC, Intel Xeon).", "r²SCAN bands of a film, in VASP (21 atoms): 4,403 s on 16 vCPUs (AMD EPYC).", "r²SCAN single point of a bulk crystal, in VASP (1 atoms): 42 s on 16 vCPUs (Intel Xeon).", "PBEsol bands of a film, in VASP (21 atoms): 1,992 s on 16 vCPUs (AMD EPYC).", "PBEsol single point of a bulk crystal, in VASP (1 atoms): 30 s on 16 vCPUs (Intel Xeon).", "RPBE bands of a film, in VASP (21 atoms): 1,551 s on 16 vCPUs (AMD EPYC).", "RPBE single point of a bulk crystal, in VASP (1 atoms): 15 s on 16 vCPUs (AMD EPYC).", "PBEsol bands with spin–orbit coupling of a film, in VASP (21 atoms): 4,821 s on 16 vCPUs (AMD EPYC)."]}